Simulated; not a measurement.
{"material": "amorphous Hf₈₀Y₁₁Ti₉ oxide", "nominal_atomic_percent": {"Hf": 27.16, "O": 66.04, "Ti": 3.06, "Y": 3.74}, "how_its_cells_were_made": "The learned potential PET-MAD-S 1.6 cooled 6 melts of about 101 atoms (starting temperature 4300 to 4500 K) at 94 to 99 K/ps, with its pressure corrected to DFT's, to 45% of their starting temperature, and then to 300 K in a few ps. VASP, in r²SCAN+rVV10 without spin, then relaxed each glass's atoms and volume at 0 K. Springs kept the hot anions from pairing. So fast a quench leaves more disorder than a real glass has, and the composition may really crystallise or unmix.", "cell": "Number 3 of 6. One cell's values scatter about the glass's.", "atoms_in_the_cell": {"Hf": 27, "O": 66, "Ti": 3, "Y": 4}, "structure": {"method": "A learned potential's quench, last relaxed in r²SCAN+rVV10 by our DFT code.", "cubic_cell_side_angstrom": 10.74, "positions_angstrom": {"Hf": [[6.85, 9.84, 9.13], [10.13, 2.74, 5.51], [2.94, 5.44, 9.08], [0.85, 7.55, 6.36], [3.56, 7.18, 4.57], [8.62, 6.43, 6.22], [0.87, 7.9, 2.97], [3.0, 5.36, 1.59], [6.56, 0.71, 1.8], [4.97, 3.47, 3.55], [1.4, 2.87, 7.93], [4.59, 2.46, 6.71], [3.52, 8.4, 0.93], [7.57, 4.01, 1.41], [8.67, 7.33, 0.5], [9.8, 5.31, 3.41], [0.85, 8.2, 10.0], [2.11, 2.31, 0.84], [6.19, 6.62, 2.42], [7.17, 1.62, 4.93], [2.01, 4.3, 4.46], [8.53, 9.17, 3.23], [8.15, 3.19, 8.43], [9.8, 0.24, 10.66], [10.66, 1.0, 2.97], [10.42, 4.46, 10.32], [1.8, 0.04, 5.89]], "O": [[1.88, 8.41, 4.68], [5.09, 1.65, 8.63], [2.99, 3.43, 2.46], [1.75, 1.82, 9.62], [10.29, 6.52, 10.25], [10.44, 6.75, 4.85], [2.85, 1.43, 7.07], [9.18, 1.28, 4.36], [9.9, 7.35, 7.38], [1.11, 4.74, 8.81], [7.75, 5.49, 3.09], [9.72, 9.02, 0.29], [0.23, 9.5, 6.17], [6.0, 3.32, 5.34], [4.73, 6.84, 1.02], [4.41, 9.82, 2.02], [9.72, 7.31, 2.39], [5.05, 9.49, 8.38], [1.05, 1.36, 4.53], [1.21, 5.72, 2.94], [9.09, 4.55, 5.26], [2.92, 9.05, 9.88], [0.29, 1.37, 6.91], [2.27, 6.01, 5.65], [2.9, 7.42, 2.61], [4.25, 8.01, 6.26], [3.42, 10.49, 4.68], [8.34, 2.11, 6.63], [1.4, 8.73, 1.16], [6.4, 2.41, 0.57], [1.98, 0.74, 2.21], [7.35, 8.21, 1.89], [8.62, 0.3, 1.71], [3.42, 3.82, 7.9], [8.18, 8.18, 4.85], [9.55, 4.64, 1.51], [1.35, 4.17, 0.66], [8.34, 5.06, 7.86], [5.6, 4.61, 2.02], [0.05, 1.68, 0.99], [3.87, 5.33, 3.7], [7.51, 8.06, 9.66], [3.85, 4.3, 10.59], [5.67, 0.84, 6.01], [10.16, 3.03, 8.68], [3.9, 1.57, 0.23], [6.22, 3.88, 8.94], [3.51, 3.06, 5.02], [2.33, 6.59, 0.05], [0.11, 3.48, 3.67], [4.96, 1.51, 2.99], [7.59, 9.88, 7.23], [1.88, 7.28, 8.23], [6.23, 10.44, 0.17], [10.52, 9.73, 3.22], [7.17, 2.6, 3.02], [7.27, 5.84, 0.4], [0.25, 10.05, 9.22], [8.42, 0.61, 9.31], [7.0, 10.5, 3.77], [2.54, 9.65, 7.4], [5.48, 7.59, 3.98], [4.45, 6.68, 8.67], [8.54, 3.49, 10.4], [6.85, 7.05, 6.85], [1.01, 3.77, 6.12]], "Ti": [[3.57, 0.31, 3.04], [3.67, 8.29, 7.97], [5.07, 2.84, 10.1]], "Y": [[3.34, 0.35, 9.05], [9.6, 10.54, 7.43], [6.23, 9.0, 5.76], [6.57, 6.14, 8.84]]}}, "density": {"method": "The volume that VASP's r²SCAN+rVV10 gave after the learned potential's quench.", "known_error": "It was 4% from the measured density (root mean square) in 45 oxide glasses and dense films.", "g_per_cm3": 8.55}, "thermal_conductivity": {"method": "Calculated by the harmonic theory of Allen and Feldman, in r²SCAN+rVV10 without spin, by our plane-wave PAW DFT code. That relaxed the cell's atoms again at its volume, to 0.003 eV/Å, and found its force constants by perturbation theory, at 500 eV and Γ. They were interpolated to 4×4×4 wavevectors, with the long-ranged forces of the Born charges. A mode's diffusivity sums its couplings to the others by the heat flux, and we gave that sum's delta function a Gaussian's standard deviation of 1.1 meV, which is four spacings of the lower half of the modes. The modes have Bose–Einstein statistics, and the structure is frozen at every temperature. Anharmonicity, the long free paths of sound waves, any electrons' heat and a film's interfaces are left out.", "known_error": "It usually reads low, and it failed its check on films. For about 55 bulk oxide glasses at room temperature, it gave a median 0.8 of the measured value, and 0.65 to 1.1 for eight in ten. About a quarter of those were measured as diffusivities, which we multiplied by our own heat capacities. For 19 oxide and nitride films the median was 0.8 too, but that range was 0.5 to 1.6, and it predicted the changes between one laboratory's films no better than assuming none. In–Zn and In–Ga–Zn oxides read 0.45 to 0.75, and no oxide of Hf or Zr could be checked. Other temperatures are nearly unchecked, and the cold values can be much lower still, as Si₃N₄'s was at 100 K.", "at_300_k_w_per_m_k": 0.835, "along_x_y_and_z_at_300_k_w_per_m_k": [0.852, 0.771, 0.882], "by_temperature_w_per_m_k": {"100 K": 0.406, "150 K": 0.564, "200 K": 0.684, "250 K": 0.772, "300 K": 0.835, "400 K": 0.914, "500 K": 0.959, "600 K": 0.985}}, "dielectric_response": {"method": "Perturbation theory in r²SCAN+rVV10 by our DFT code, on a shifted 2×2×2 mesh, with the ions' part from the harmonic modes at Γ. One soft mode can dominate that part in a cell.", "known_error": "These weren't themselves checked against measurements. In 356 oxide cells both constants were a median 2% above those of a method in VASP, whose static constant erred by about 25% against measured oxides. That one was 1.6 to 1.8 times too high for five of nine films with much La or Zr, and only 0.4 to 0.6 of the four highest measured constants, those of Nb₂O₅, SrTa₂O₆, LaLuO₃ and a bismuth borate.", "electronic_dielectric_constant": 4.41, "static_dielectric_constant": 18.9, "mean_born_charges_e": {"Hf": 4.96, "O": -2.49, "Ti": 4.81, "Y": 3.96}}, "run_times": ["r²SCAN+rVV10 relaxation, perturbation theory with a field and Allen–Feldman sums in our DFT code (100 atoms): 783 s on 16 vCPUs (AMD EPYC)."]}